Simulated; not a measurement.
{"formula": "Ga2CrSbO8", "space_group": "Cmmm", "property": "effective masses", "method": {"name": "r²SCAN+U without spin–orbit coupling or phonons, as the bare bands' conductivity masses, averaged over each edge's carriers at 300 K", "program": "The DFT code and BoltzTraP2 26.3.1"}, "notes": ["A carrier's mass is the harmonic mean over directions.", "The distance to the next band is the least at one k-point, among the states within 0.1 eV of the edge.", "The moments are held in their order, which a real crystal may have lost at 300 K. Another order, even of nearly the same energy, can halve or double a heavy mass.", "These masses can depend strongly on the U, and with the same U two codes differed by a quarter in one of our tests. Real carriers in such a crystal may hop as small polarons, which are left out.", "The remaining notes are on the crystal's structure and ground state.", "r²SCAN+U can choose the wrong magnetic order, or give one to a crystal that really has none."], "caution": "Some of these results are doubtful; see the notes after them.", "values": {"electron_mass_mₑ": 3.6, "electron_masses_by_direction_mₑ": {"along b": 2.2, "along a": 3.3, "along c": 15}, "electron_density_of_states_mass_mₑ": 4.7, "effective_density_of_conduction_states_at_300_K_per_cm3": 2.6e+20, "distance_to_the_next_conduction_band_of_its_spin_eV": 0.48, "hole_mass_mₑ": 1.9, "hole_masses_by_direction_mₑ": {"along b": 1.6, "along a": 2.0, "along c": 2.1}, "hole_density_of_states_mass_mₑ": 1.8, "effective_density_of_valence_states_at_300_K_per_cm3": 5.9e+19, "distance_to_the_next_valence_band_of_its_spin_eV": 0.2}, "structure": {"cell": {"a": 6.294, "b": 6.465, "c": 5.997}, "sites": [["Ga", "4k", 0, 0, 0.2461], ["Cr", "2b", 0.5, 0, 0], ["Sb", "2c", 0.5, 0, 0.5], ["O", "4g", 0.2104, 0, 0], ["O", "4h", 0.1927, 0, 0.5], ["O", "8n", 0, 0.3068, 0.2389]], "relaxed_in": "r²SCAN+U (U = 1 eV on Cr)", "starting_structure": "a calculated one from the Alexandria database"}, "ground_state": {"method": "r²SCAN+U", "program": "dft", "energy_above_hull_meV_per_atom": 70, "magnetic_order": "antiferromagnetic"}, "notes_on_the_results": {"notes": ["The gap of these bands, 0.30 eV, is well under HSE06's, 1.39, but HSE06 can overstate the gaps of such compounds, so either may be the nearer.", "The real crystal may be a metal, without these band edges.", "The magnetic cell is twice as large as the crystal's primitive cell. That folds the bands, so the next band can be the same one, brought from another wavevector.", "The remaining notes are on the crystal's structure and ground state.", "In our tests on oxides of tetravalent or pentavalent Cr, so narrow a gap in r²SCAN with a U was typically a quarter of HSE06's. So it may be several times too narrow, though the only one that we could set against measurement was too wide."], "on_the_method": {"known_error": "We have no test on magnets or on bands as narrow as its electrons', whose masses depend strongly on the functional and the U, and whose real carriers often hop as small polarons."}}, "run_times": {"this_property": ["r²SCAN+U single point with band energies, 6 runs (24 atoms, 384 k-points, spin-polarised): from 26 s (bands at 35 k-points) to 88 s (bands at 320 k-points) on 16 vCPUs (AMD EPYC), summing to 5.1 min.", "BoltzTraP2, band interpolation and Boltzmann transport (24 atoms, 8 bands, 317 irreducible k-points): 5 s on 4 vCPUs (AMD EPYC).", "Together these used 82 vCPU-minutes."]}}